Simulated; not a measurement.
{"material": "amorphous SiO₂/largely crystalline HfO₂ with an oxide layer of 50% Hg and 50% Zr", "family": "dipole layers between amorphous silica and largely crystalline hafnia", "design": {"dopant": "Zr", "codopant": "Hg", "share": 50}, "added_cations_1e14_per_cm2": {"Hg": 3.63, "Zr": 3.63}, "method": "Learned potentials made this structure. NEP89 quenched the two films, and PET-MAD relaxed them, and then, with every mass set to 25 u, melted the middle of the stack at 5000 K, held it at 3200 K for 4.5 ps, cooled it to 1400 K in 9 ps and then to 100 K, and relaxed it. r²SCAN at 500 eV (PAW, Γ point, dipole correction) then relaxed it for up to 12 steps, towards 0.12 eV/Å. Atoms tagged 0 stayed where the potentials put them, and those tagged 2 moved as one body. The undoped stacks' and crystalline oxides' values were calculated beforehand in the DFT code, with the same PAW files. A threshold shift is the vacuum step of a blank, which is the same stack with a layer of HfO₂, less this stack's.", "check_against_measurements": "This method missed its check: for six elements, differences between mean shifts were 0.32 V off, where 0.25 was allowed and predicting no change gives 0.44. That supports a large change's direction, and not its size. The other quantities are unchecked. No measured shift was compared for Hg. No measured shift was compared for Zr.", "limits": "There is no silicon channel, gate metal or fixed charge, and the layer was put at the interface by hand. The potentials have no explicit long-range electrostatics. PET-MAD's energies favour large dipoles more than r²SCAN's do, so it probably exaggerates differences between layers. The slab's free faces can set its gap. The melt's height is fixed by an assumed volume for each oxide, which the added thickness mostly repeats.", "note": "This is one small glass. Its step scatters from glass to glass by 0.6 to 1.2 V, depending on the layer, so only the mean of many is a prediction. A state's shares are as the DFT code divides it among the atoms, and another division would give other shares.", "zero_of_the_shifts": "The blank only adds HfO₂ to HfO₂, which should shift nothing, yet its vacuum step lies 0.26 ± 0.05 V from that of the stack with no layer, for an unknown cause. So the zero of these shifts is unsure by about that much, and those from the blank were mostly more negative than the measured ones.", "r2SCAN": {"vacuum_step_hafnia_less_silica_eV": -1.723, "slab_gap_eV": 2.424, "highest_filled_state_shares": {"Si": 0.02, "O": 0.92, "Hf": 0.0, "Zr": 0.01, "Hg": 0.05}, "lowest_empty_state_shares": {"Si": 0.03, "O": 0.47, "Hf": 0.01, "Zr": 0.0, "Hg": 0.48}, "threshold_shift_V": -0.13, "largest_force_left_eV_per_angstrom": 0.074, "dopants": {"Hg": {"effective_coordination_number": 2.04, "oxygen_bond_angstrom": 2.013, "share_of_its_oxygens_on_Si": 0.71, "share_of_its_oxygens_on_Hf": 0.29}, "Zr": {"effective_coordination_number": 4.66, "oxygen_bond_angstrom": 2.06, "share_of_its_oxygens_on_Si": 0.58, "share_of_its_oxygens_on_Hf": 0.47}}, "Si_O_Si_bridges": 38, "oxygens_on_one_Si": 20, "O_O_bonds": 0}, "structure_from_the_learned_potentials": {"cell_angstrom": [10.5, 10.5, 29.0], "elements": "Si Si Si O O O O O Si O O O O O O O O O Si O Si O O O Si O O O O O Si O Si O O Si Si O Si Si Si O O O Si O O O Si O O Si O Si Si O O O O O O O O Si O O O Si Si O Si Si Hf O O Hf Hf O Hf O O O O O O Hf O Hf O Hf Hf O O Hf Hf O O O O Hf O O Hf O O O O Hf Hf Hf O Hf O O O O O Hf O O O O O Hf O Hf Hf O Hf O O O Hf O Hf O O O O O Hf O O O Zr Zr Zr O O O Hg Hg O O O Hg O Hg O O O O Zr O", "tags": "10100011001001011011010010101011010110001111011001101101000110010101100012212221222112122222121212221112112111221111212111212122111122222121112111111111111111111111", "positions_angstrom": [[7.694, 9.649, 13.046], [5.356, 6.507, 5.813], [5.479, 1.793, 9.214], [4.18, 5.397, 5.652], [1.628, 4.806, 5.58], [1.114, 8.47, 7.747], [4.471, 2.556, 10.172], [5.234, 3.873, 12.427], [8.049, 5.33, 6.024], [6.78, 2.412, 8.477], [1.649, 10.394, 12.515], [6.089, 2.103, 5.96], [2.906, 4.525, 7.876], [8.21, 2.694, 11.986], [0.042, 10.028, 5.948], [10.435, 4.344, 11.802], [3.526, 5.455, 15.59], [6.75, 5.894, 5.219], [2.85, 5.555, 9.177], [8.264, 0.065, 11.861], [1.043, 8.726, 6.154], [5.563, 7.985, 9.713], [2.514, 9.02, 5.595], [9.442, 9.755, 8.281], [0.248, 1.819, 9.409], [4.476, 9.098, 7.499], [3.188, 9.673, 10.404], [7.927, 3.803, 6.533], [6.741, 1.806, 15.592], [8.487, 1.21, 6.73], [0.23, 4.636, 10.264], [1.339, 1.042, 10.246], [0.017, 8.71, 8.904], [9.72, 6.787, 16.224], [3.513, 2.834, 5.939], [0.698, 0.271, 16.696], [9.563, 3.315, 12.747], [0.571, 7.324, 5.494], [4.574, 1.642, 6.312], [4.758, 7.742, 8.333], [4.014, 3.557, 11.395], [0.031, 2.138, 13.236], [6.488, 1.043, 10.378], [9.144, 4.348, 13.946], [0.358, 5.767, 5.933], [0.707, 3.339, 9.475], [0.645, 9.077, 10.329], [5.62, 6.753, 7.395], [9.351, 6.058, 8.459], [1.361, 5.749, 9.885], [9.23, 5.006, 9.658], [4.083, 9.208, 5.918], [3.681, 4.919, 10.454], [2.864, 6.874, 15.029], [9.804, 0.37, 7.152], [9.533, 7.458, 9.234], [4.896, 7.964, 5.193], [0.142, 5.61, 7.554], [4.504, 1.344, 7.917], [9.204, 1.574, 9.899], [1.612, 3.766, 14.881], [0.369, 1.413, 7.856], [4.37, 0.25, 5.494], [2.734, 4.083, 16.024], [9.456, 5.36, 5.198], [1.355, 6.496, 14.618], [3.315, 7.041, 8.499], [1.732, 10.14, 10.933], [8.004, 1.405, 10.978], [8.207, 6.273, 7.345], [3.06, 4.377, 6.252], [7.349, 2.369, 6.941], [6.382, 7.722, 18.557], [9.881, 5.29, 23.75], [6.384, 8.097, 23.806], [8.143, 10.256, 19.676], [1.134, 9.248, 23.375], [9.883, 0.04, 23.752], [8.132, 3.998, 23.379], [3.86, 0.588, 14.046], [1.133, 7.778, 21.984], [1.131, 5.254, 21.792], [2.882, 5.29, 23.746], [7.79, 1.098, 18.12], [6.077, 9.626, 13.172], [2.883, 1.414, 22.276], [1.233, 1.323, 17.967], [8.135, 9.247, 23.379], [6.38, 2.848, 23.807], [6.382, 1.411, 22.281], [1.132, 3.998, 23.374], [8.13, 2.527, 21.993], [6.38, 6.434, 20.164], [2.884, 6.664, 22.276], [8.188, 5.028, 19.681], [4.641, 0.004, 21.794], [4.706, 8.915, 18.211], [2.884, 8.1, 23.802], [4.638, 5.254, 21.794], [4.633, 3.998, 23.376], [2.951, 6.414, 20.096], [2.842, 3.86, 19.894], [1.048, 10.386, 19.638], [8.133, 7.777, 21.99], [10.089, 3.91, 19.498], [2.978, 8.007, 16.274], [8.132, 5.251, 21.796], [3.065, 7.638, 18.298], [9.793, 7.654, 18.274], [3.076, 2.516, 18.317], [4.635, 7.778, 21.988], [9.88, 1.412, 22.279], [2.676, 9.146, 19.621], [4.675, 1.167, 18.25], [9.882, 6.387, 20.076], [8.052, 9.011, 17.885], [8.132, 0.002, 21.796], [6.295, 2.501, 18.684], [6.382, 5.288, 23.753], [9.817, 1.152, 19.982], [4.744, 6.439, 18.197], [1.147, 6.756, 18.252], [1.131, 0.003, 21.792], [7.58, 0.169, 16.193], [9.886, 8.1, 23.802], [4.568, 10.283, 19.688], [4.636, 9.248, 23.377], [1.13, 2.527, 21.985], [1.234, 5.14, 19.563], [2.056, 4.302, 17.552], [6.441, 9.132, 19.984], [8.063, 6.482, 18.278], [6.384, 6.662, 22.28], [4.633, 2.529, 21.987], [9.882, 6.663, 22.278], [6.383, 0.038, 23.755], [2.884, 0.041, 23.745], [6.367, 1.14, 20.207], [2.881, 2.85, 23.8], [5.985, 9.488, 15.957], [4.65, 5.057, 19.72], [2.824, 1.13, 20.085], [9.883, 2.85, 23.804], [9.871, 9.083, 19.806], [4.262, 9.469, 15.001], [9.564, 2.489, 18.036], [10.497, 4.986, 15.256], [8.226, 8.1, 12.62], [10.064, 3.742, 16.687], [7.894, 3.642, 18.173], [9.094, 7.527, 14.469], [5.837, 2.782, 14.036], [2.834, 2.814, 12.24], [6.4, 3.912, 20.141], [9.681, 0.829, 16.536], [4.652, 9.767, 11.72], [0.659, 9.418, 17.641], [7.143, 7.659, 10.88], [3.785, 7.753, 13.998], [8.392, 9.908, 14.472], [3.467, 2.677, 16.259], [4.774, 3.714, 18.221], [1.963, 1.554, 13.614], [1.618, 0.329, 15.42]]}, "structure_after_r2SCAN": {"cell_angstrom": [10.5, 10.5, 29.0], "elements": "Si Si Si O O O O O Si O O O O O O O O O Si O Si O O O Si O O O O O Si O Si O O Si Si O Si Si Si O O O Si O O O Si O O Si O Si Si O O O O O O O O Si O O O Si Si O Si Si Hf O O Hf Hf O Hf O O O O O O Hf O Hf O Hf Hf O O Hf Hf O O O O Hf O O Hf O O O O Hf Hf Hf O Hf O O O O O Hf O O O O O Hf O Hf Hf O Hf O O O Hf O Hf O O O O O Hf O O O Zr Zr Zr O O O Hg Hg O O O Hg O Hg O O O O Zr O", "tags": "10100011001001011011010010101011010110001111011001101101000110010101100012212221222112122222121212221112112111221111212111212122111122222121112111111111111111111111", "positions_angstrom": [[7.686, 9.752, 12.995], [5.356, 6.507, 5.813], [5.472, 1.803, 9.199], [4.18, 5.397, 5.652], [1.628, 4.806, 5.58], [1.114, 8.47, 7.747], [4.483, 2.616, 10.124], [5.246, 4.0, 12.328], [8.049, 5.33, 6.024], [6.78, 2.412, 8.477], [1.694, 10.422, 12.499], [6.089, 2.103, 5.96], [2.906, 4.525, 7.876], [8.178, 2.724, 11.922], [0.042, 10.028, 5.948], [10.457, 4.341, 11.766], [3.51, 5.704, 15.194], [6.75, 5.894, 5.219], [2.838, 5.575, 9.149], [8.276, 0.087, 11.77], [1.043, 8.726, 6.154], [5.524, 8.005, 9.716], [2.514, 9.02, 5.595], [9.442, 9.755, 8.281], [0.244, 1.843, 9.393], [4.476, 9.098, 7.499], [3.225, 9.737, 10.414], [7.927, 3.803, 6.533], [6.512, 1.715, 15.352], [8.487, 1.21, 6.73], [0.236, 4.646, 10.234], [1.312, 1.068, 10.261], [0.017, 8.71, 8.904], [9.728, 6.965, 16.123], [3.513, 2.834, 5.939], [0.578, 0.629, 16.566], [9.53, 3.342, 12.686], [0.571, 7.324, 5.494], [4.574, 1.642, 6.312], [4.758, 7.742, 8.333], [4.025, 3.632, 11.322], [-0.02, 2.144, 13.159], [6.464, 1.056, 10.361], [9.083, 4.406, 13.839], [0.358, 5.767, 5.933], [0.719, 3.358, 9.438], [0.67, 9.089, 10.317], [5.62, 6.753, 7.395], [9.351, 6.058, 8.459], [1.358, 5.766, 9.867], [9.228, 4.999, 9.647], [4.083, 9.208, 5.918], [3.691, 4.984, 10.417], [2.774, 7.113, 14.732], [9.804, 0.37, 7.152], [9.546, 7.455, 9.233], [4.896, 7.964, 5.193], [0.142, 5.61, 7.554], [4.504, 1.344, 7.917], [9.188, 1.614, 9.841], [1.552, 3.99, 14.565], [0.369, 1.413, 7.856], [4.37, 0.25, 5.494], [2.689, 4.374, 15.67], [9.456, 5.36, 5.198], [1.281, 6.718, 14.306], [3.315, 7.041, 8.499], [1.746, 10.164, 10.915], [7.99, 1.438, 10.914], [8.207, 6.273, 7.345], [3.06, 4.377, 6.252], [7.349, 2.369, 6.941], [6.171, 8.27, 17.956], [9.682, 5.747, 23.486], [6.185, 8.554, 23.541], [7.984, 10.684, 19.451], [0.936, 9.705, 23.11], [9.684, 0.497, 23.487], [7.933, 4.454, 23.115], [3.837, 0.61, 14.16], [0.934, 8.235, 21.72], [0.932, 5.711, 21.528], [2.683, 5.747, 23.481], [7.608, 1.514, 17.894], [6.087, 9.804, 13.231], [2.684, 1.871, 22.011], [1.079, 1.717, 17.778], [7.936, 9.704, 23.114], [6.181, 3.304, 23.542], [6.183, 1.868, 22.017], [0.933, 4.455, 23.109], [7.931, 2.984, 21.728], [6.193, 6.878, 19.864], [2.685, 7.121, 22.011], [7.901, 5.536, 19.406], [4.442, 0.46, 21.529], [4.284, 9.533, 17.658], [2.685, 8.557, 23.537], [4.439, 5.711, 21.53], [4.434, 4.455, 23.112], [2.78, 6.869, 19.844], [2.635, 4.32, 19.593], [0.899, 10.796, 19.445], [7.934, 8.234, 21.725], [9.912, 4.361, 19.242], [2.764, 8.193, 16.014], [7.933, 5.708, 21.531], [2.795, 8.108, 18.071], [9.632, 8.036, 18.092], [2.908, 2.972, 18.038], [4.436, 8.235, 21.723], [9.682, 1.869, 22.014], [2.543, 9.575, 19.489], [4.51, 1.657, 18.021], [9.623, 6.834, 19.826], [8.102, 9.476, 17.689], [7.933, 0.459, 21.532], [6.118, 2.95, 18.455], [6.183, 5.745, 23.488], [9.635, 1.586, 19.746], [4.529, 6.996, 17.926], [0.969, 7.128, 18.072], [0.932, 0.46, 21.527], [7.618, 0.319, 16.057], [9.687, 8.556, 23.538], [4.356, 10.738, 19.386], [4.438, 9.705, 23.112], [0.932, 2.984, 21.72], [1.04, 5.545, 19.374], [1.946, 4.703, 17.135], [6.174, 9.599, 19.448], [7.813, 6.975, 17.96], [6.185, 7.118, 22.015], [4.434, 2.986, 21.722], [9.683, 7.12, 22.013], [6.184, 0.495, 23.49], [2.685, 0.498, 23.48], [6.191, 1.573, 19.963], [2.682, 3.307, 23.535], [6.201, 9.236, 16.035], [4.498, 5.575, 19.446], [2.657, 1.594, 19.835], [9.684, 3.306, 23.539], [9.734, 9.52, 19.63], [4.302, 9.562, 15.15], [9.372, 2.878, 17.876], [10.476, 5.186, 15.04], [8.132, 8.169, 12.602], [10.002, 3.934, 16.449], [7.717, 4.095, 17.927], [8.915, 7.594, 14.433], [5.752, 2.809, 13.854], [2.879, 2.865, 12.18], [6.204, 4.352, 19.908], [9.544, 1.11, 16.41], [4.615, 9.83, 11.814], [0.635, 9.756, 17.486], [7.034, 7.71, 10.925], [3.814, 8.037, 13.862], [8.447, 10.024, 14.385], [3.411, 2.986, 15.997], [4.61, 4.201, 17.976], [1.932, 1.634, 13.521], [1.486, 0.668, 15.304]]}, "run_times": ["melt and quench of 2 cells with the learned potential PET-MAD, 64 runs (164 atoms): 2,432 to 6,068 s each on 4 vCPUs (AMD EPYC, Intel Xeon).", "r²SCAN relaxation, 117 runs (164 atoms): 139 to 2,108 s each on 16 vCPUs (AMD EPYC, Intel Xeon).", "HSE06 single point, 2 runs (164 atoms): 415 to 482 s each on 16 vCPUs (AMD EPYC)."]}